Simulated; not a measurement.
{"formula": "YZn2Al", "space_group": "Cmcm", "property": "orbital make-up of the electronic states", "method": {"name": "r²SCAN, with Löwdin's projections of the states", "program": "our DFT code", "known_error": "In our tests on 61 crystals, our DFT code and VASP agreed within 0.05 eV on a centre and 1 point on a share nine times in ten, but another choice of orbitals often changes a share by 10 to 60% of itself, and typically moves a centre by 0.1 eV, or by 0.3 for an early metal's d and 0.7 for a metal's p."}, "notes": ["Our DFT code projects the states on free atoms' orbitals, made orthogonal by Löwdin's method, and our own script averages over energy, so counts and shares are approximate.", "A shell's centre is the mean energy of the middle 80% of its filled states, over all its element's atoms, and its marks are the means around their 10% and 90% points. Its count includes its share of the bonds, so a formally empty shell has one too.", "In our tests against measurement (in arXiv:1505.05245 and arXiv:2007.11150), r²SCAN put the d states of Zn and Cd 1.6 to 3.2 eV too high.", "Energies are from the Fermi level, and states are counted down to −17 eV. A shell may have gaps between its marks, so its centre is a mean and needn't be a level. Weight in a distant band can pull a mark far out, and the centre too.", "Densities of states are of both spins, and are converged to about 5%, except beside narrow peaks and in dips. Those at the Fermi level are averaged over about 0.1 eV, so beside a steep edge they take in its tail.", "The rest of the states lies in shells that aren't named, such as most elements' outer s, or in no orbital, as between the atoms. Most metals' empty p shells aren't projected on, so their neighbours' counts and shares take in part of that weight.", "The d shell of Y is wide enough to take in part of the neighbours' states, so its weight in the filled states and at the Fermi level can be too high."], "caution": "The crystal's structure or ground state is in some doubt; see the notes after the results.", "values": {"filled_shells": {"Y 4d": {"electrons_per_atom": 2.4, "centre_eV": -1.9, "lower_mark_eV": -5.9, "upper_mark_eV": -0.2}, "Zn 3d": {"electrons_per_atom": 9.9, "centre_eV": -7.51, "lower_mark_eV": -7.9, "upper_mark_eV": -7.0}, "Al 3p": {"electrons_per_atom": 3.1, "centre_eV": -2.71, "lower_mark_eV": -6.7, "upper_mark_eV": -0.6}}, "states_at_the_fermi_level_per_eV_per_atom": 0.48, "mean_states_per_eV_per_atom_in_ranges_from_the_fermi_level": {"−1.5 to 0 eV": 0.51, "−0.3 to 0 eV": 0.48, "0 to 0.3 eV": 0.47, "0 to 1.5 eV": 0.32}, "shares_at_the_fermi_level_percent": {"Y 4d": 56, "Al 3p": 20, "Zn 3d": 1, "the rest": 23}, "states_at_the_fermi_level_per_eV_per_atom_of_its_element": {"Y 4d": 1.07, "Zn 3d": 0.013, "Al 3p": 0.37}}, "structure": {"cell": {"a": 4.03, "b": 18.091, "c": 4.235}, "sites": [["Y", "4c", 0, 0.1071, 0.25], ["Zn", "4c", 0, 0.4682, 0.25], ["Zn", "4c", 0, 0.7474, 0.25], ["Al", "4c", 0, 0.332, 0.25]], "relaxed_in": "r²SCAN", "starting_structure": "a calculated one from the Alexandria database"}, "ground_state": {"method": "r²SCAN", "program": "our DFT code", "energy_above_hull_meV_per_atom": 59, "magnetic_order": "none"}, "notes_on_the_results": {"notes": ["Within 1.5 eV of the Fermi level the density of states, per eV and atom and averaged over about 0.1 eV, is highest (0.56) at −1.45 eV. It stays above half of that from −2.83 to +0.88 eV, which reaches beyond those 1.5 eV. Within 1.5 eV of the Fermi level it is lowest (0.12) at the upper end of that range.", "The remaining notes are on the crystal's structure and ground state.", "Another structure of this formula, one from Alexandria in space group Cmcm too but with its atoms arranged differently, lies 54 meV per atom below the crystal."]}, "run_times": {"this_property": ["Our DFT code, r²SCAN single point with density of states (8 atoms, 9×9×9 k-mesh, 4,624-point k-mesh for the density of states): 38 s on 16 vCPUs (Intel Xeon)."]}}